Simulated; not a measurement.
{"formula": "NaSmTiO4", "space_group": "P4/nmm", "property": "dielectric response", "method": {"name": "r²SCAN perturbation theory, at 0 K", "program": "our DFT code", "known_error": "In our tests against measurements, in r²SCAN, electronic permittivities under 5, in transition metals' compounds, were typically 10% off (4 crystals), and static ones from 20 to 40 were 16% off (20, mostly measured at room temperature); in oxides with 4f in the core, three electronic ones were within 7% and four static ones under 30 were 1 to 22% off."}, "notes": ["The indices and the reflectance, at normal incidence, hold well below the gap and above the vibrations, and the polarisability is by Clausius and Mossotti's relation. A single permittivity is a mean over directions, and the single index and the reflectance follow from the mean electronic permittivity. The principal indices are listed lowest first, and the birefringence is their spread.", "Tensors have x along a and y in the plane of a and b, and a Born tensor is that of the atom at its site's listed position, with a row for each direction of the field. An element's sites are numbered in the structure's order.", "The listed frequencies are harmonic, at Γ and transverse, with each degenerate set given once. Stability away from Γ wasn't calculated.", "The remaining notes are on the crystal's structure and ground state.", "Sm is calculated as trivalent, with its 4f electrons held in the core, so their moment and levels are left out. Its PAW file is pslibrary's, regenerated with an added f projector that was set by agreement with VASP.", "Sm's empty 4f level may really lie below the conduction band, and narrow the gap.", "The gap in r²SCAN is usually too narrow, unless a real 4f level lies inside it."], "structure": {"origin_choice": 2, "cell": {"a": 3.703, "c": 12.916}, "sites": [["Na", "2c", 0.25, 0.25, 0.0824], ["Sm", "2c", 0.25, 0.25, 0.3927], ["Ti", "2c", 0.25, 0.25, 0.7698], ["O", "2c", 0.25, 0.25, 0.5687], ["O", "2c", 0.25, 0.25, 0.9053], ["O", "4f", 0.75, 0.25, 0.2687]], "relaxed_in": "r²SCAN", "starting_structure": "a calculated one from the Materials Project"}, "values": {"static_permittivity": 24.9, "electronic_permittivity": 4.15, "ionic_permittivity": 20.8, "refractive_index": 2.04, "principal_refractive_indices": [1.977, 2.068, 2.068], "birefringence": 0.092, "reflectance_below_the_gap": 0.117, "electronic_polarisability_Å3_per_formula_unit": 10.8, "static_permittivity_tensor": [[32.1, 0, 0], [0, 32.1, 0], [0, 0, 10.6]], "electronic_permittivity_tensor": [[4.28, 0, 0], [0, 4.28, 0], [0, 0, 3.91]], "born_charges_e": [{"site": "Na", "mean": 1.22, "tensor": [[1.07, 0, 0], [0, 1.07, 0], [0, 0, 1.52]]}, {"site": "Sm", "mean": 3.55, "tensor": [[3.6, 0, 0], [0, 3.6, 0], [0, 0, 3.45]]}, {"site": "Ti", "mean": 4.96, "tensor": [[5.48, 0, 0], [0, 5.48, 0], [0, 0, 3.91]]}, {"site": "O1", "mean": -2.4, "tensor": [[-2.39, 0, 0], [0, -2.39, 0], [0, 0, -2.43]]}, {"site": "O2", "mean": -1.97, "tensor": [[-1.19, 0, 0], [0, -1.19, 0], [0, 0, -3.52]]}, {"site": "O3", "mean": -2.68, "tensor": [[-2.03, 0, 0], [0, -4.55, 0], [0, 0, -1.46]]}], "infrared_active_frequencies_cm-1": [84, 119, 151, 173, 228, 249, 331, 479, 554, 646, 826], "permittivity_that_each_adds": [0.36, 11.8, 0.51, 1.27, 0.82, 0.04, 4.22, 0.62, 0.06, 0.84, 0.2], "other_optical_frequencies_cm-1": [59, 118, 144, 148, 221, 237, 244, 282, 310, 311, 334, 463, 535, 646, 901], "highest_polar_longitudinal_frequency_cm-1": 908}, "ground_state": {"method": "r²SCAN", "program": "our DFT code", "energy_above_hull_meV_per_atom": 9, "magnetic_order_without_4f_moments": "none"}, "notes_on_the_results": {"notes": ["Of the 20.8 that the ions add to the mean permittivity, 11.8 comes from the vibration at 119 cm⁻¹ (kinetic energy 59% O, 17% Sm and 16% Na) and 4.22 from that at 331 cm⁻¹ (70% O and 28% Ti). The lowest vibration that adds 0.1 or more is at 84 cm⁻¹ (75% Na and 21% Sm), and adds 0.36. The polar vibrations' mean frequency, weighted by what each adds and taken over inverse squares, is 143 cm⁻¹.", "The lowest optical vibration's kinetic energy is 79% Sm and 12% O, and the highest one's 74% O and 26% Ti.", "The structure's symmetry forbids piezoelectricity."]}, "run_times": {"this_property": ["Our DFT code, r²SCAN DFPT Γ-point phonons, permittivity and Born charges with their ground state (14 atoms, 50 k-points, 144-point k-mesh for the field's response in a reduced basis, 288-point k-mesh for the sum of the electric susceptibility): 2.8 min on 16 vCPUs (AMD EPYC)."]}}